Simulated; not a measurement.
{"formula": "Y3AlO6", "space_group": "R-3", "property": "relaxed structure and formation energy", "method": {"name": "r²SCAN", "program": "dft", "known_error": "On oxides and halides in our tests, it missed measured formation enthalpies by 0.07 eV per atom and volumes by 1% on average. Its competing phases and elements may have used one too. Put on one zero, their energies agreed within 0.13 meV per atom in nine of ten, but about one magnetic run in fifty ended in another state."}, "notes": ["A learned potential took the relaxation's first steps, and DFT finished it. No distortion of lower symmetry was looked for, except any that an order of spins or orbitals brings, so the crystal may be unstable against one.", "The hull is built from a list of measured and predicted phases of these elements, in the same method. Most of those were relaxed by a learned potential and then loosely by DFT, which in a few left the potential's cell as it was.", "In our tests the cohesive energies of 22 transition metals missed by 0.4 eV per atom on average, and a compound carries its elements' errors in proportion.", "A label such as Al1 counts that element's sites, in the structure's order.", "The formation energy is relative to hcp Y (ferromagnetic in r²SCAN, unlike the real metal; the moments lower that metal by about 40 meV per Y atom), fcc Al and O₂ molecules.", "The relaxed crystal is itself among the listed phases, one from the Materials Project.", "The gap in r²SCAN is typically 20 to 30% too narrow, by our tests."], "structure": {"cell": {"a": 9.245, "c": 10.576}, "sites": [["Y", "18f", 0.042, 0.2681, 0.2023], ["Al", "3a", 0, 0, 0], ["Al", "3b", 0, 0, 0.5], ["O", "18f", 0.0273, 0.1809, 0.8911], ["O", "18f", 0.0284, 0.1955, 0.4033]], "relaxed_in": "r²SCAN", "before_relaxation": {"source": "a calculated one from the Materials Project", "space_group": "R-3", "cell": {"a": 9.318, "c": 10.721}, "sites": [["Y", "18f", 0.0417, 0.2678, 0.2031], ["Al", "3a", 0, 0, 0], ["Al", "3b", 0, 0, 0.5], ["O", "18f", 0.0273, 0.1808, 0.8905], ["O", "18f", 0.0283, 0.196, 0.4036]]}}, "values": {"formation_energy_eV_per_atom": -3.696, "energy_above_hull_meV_per_atom": 59, "cohesive_energy_eV_per_atom": 7.0, "band_gap_eV": 5.27, "gap_is_direct": true, "least_direct_gap_eV": 5.27, "density_g_per_cm3": 4.96, "volume_Å3_per_atom": 13.05, "magnetic_order": "none", "dimensions_of_bonding": 3, "is_polar": false, "nearest_neighbours_Å": {"Al–O": 1.94, "Y–O": 2.21}, "neighbours": {"Y": "6 O at 2.21 to 2.33 Å", "Al1": "6 O at 1.94 Å [AlO₆ octahedron]", "Al2": "6 O at 1.98 Å [AlO₆ octahedron, angles 84 to 96°]", "O1": "1 Al at 1.94 Å and 3 Y (2 at 2.26 and 1 at 2.28 Å)", "O2": "1 Al at 1.98 Å and 3 Y (1 at 2.21, 1 at 2.30 and 1 at 2.33 Å)"}, "shortest_distances_of_other_pairs_Å": {"Y–Al": 3.15, "Y–Y": 3.39}, "lowest_mixture_of_other_formulas": [{"formula": "Y2O3", "space_group": "Ia-3", "share_of_atoms": 0.5, "formation_energy_eV_per_atom": -3.871, "structure_is_from": "the Materials Project"}, {"formula": "YAlO3", "space_group": "Pnma", "share_of_atoms": 0.5, "formation_energy_eV_per_atom": -3.638, "structure_is_from": "the Materials Project"}], "energy_above_that_mixture_meV_per_atom": 59}, "notes_on_the_results": {"notes": ["Through its 6 O, Y shares edges with 4 Y and 2 Al, and corners with 4 Y (Y–O–Y 115 to 124°) and 2 Al. Through its 6 O, each Al shares edges with 6 Y, and corners with 6 Y.", "Another structure of this formula, one from the Materials Project in space group Cmc2_1, lies 43 meV per atom below the crystal. That structure has a formation energy of −3.740 eV per atom and 13.0 Å³ per atom, and is listed with 20 atoms in its primitive cell. On its own mesh of k-points, that structure's gap is 5.1 eV in r²SCAN.", "No moments survive from a start with parallel spins.", "The band gap is direct, at the zone-boundary point k = (0.5, 0.5, 0). Here k is in the reciprocal axes of the conventional cell."]}, "run_times": {"relaxation_and_ground_state": ["The learned potential PET-MAD, first guess at the structure, which DFT may not use (20 atoms): 17 s on 4 vCPUs (AMD EPYC).", "r²SCAN single point (20 atoms, 54 k-points, spin-polarised): 11 s on 4 vCPUs (AMD EPYC).", "r²SCAN single point (20 atoms, 160 k-points): 8 s on 16 vCPUs (AMD EPYC).", "r²SCAN relaxation (20 atoms, 54 k-points, 5 steps): 8 s on 16 vCPUs (AMD EPYC).", "r²SCAN single point with band energies, 2 runs (20 atoms, 54 k-points): 4 s (bands at 62 k-points) and 6 s (bands at 38 k-points) on 16 vCPUs (AMD EPYC).", "r²SCAN single point with band energies (20 atoms, 54 k-points, bands at 15 k-points): 10 s on 4 vCPUs (AMD EPYC).", "Together these used 9.5 vCPU-minutes."]}}